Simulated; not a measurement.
{"formula": "K2Te2", "space_group": "P-62m", "property": "phonon spectrum", "method": {"name": "harmonic phonons by finite displacements in r²SCAN+rVV10", "program": "The DFT code for the forces and phonopy 4.13 for the interpolation, with our own scripts for the force constants and sums", "known_error": "In our tests of r²SCAN on insulators without moments, the highest optical frequency at Γ, without any longitudinal shift, was typically 1.3% from the measured one (91 crystals) and the entropy at 298 K 1.2% (62), with nine in ten within about 6 and 4%, but one soft polar mode was 30% too low."}, "notes": ["The force constants are from frozen waves at 4 distinct wavevectors, on a superlattice that is at least 12 Å across.", "The LO–TO splitting is from Born charges and ε∞ found by perturbation theory with r²SCAN.", "The sums over the modes are given whether or not the crystal survives to each temperature, and leave out anharmonicity and thermal expansion.", "An instability between the calculated wavevectors could be missed, as could a weak one to a uniform strain.", "The Debye temperature is that of a Debye spectrum with the same mean frequency, and can lie far from the usual one, which rests on the sound waves.", "The dispersion's lines are in the reciprocal axes of the conventional cell, and run from Γ up to the wave that doubles the primitive cell. A point with * is interpolated, which is least sure for the lowest branches, and can make a real mode imaginary. At ζ = 0 the longitudinal modes have their shift for that direction.", "The values leave out spin–orbit coupling.", "The remaining notes are on the crystal's structure and ground state.", "A real form can lie above another if it is made at high pressure or temperature. DFT can also misrank two forms, as r²SCAN puts rutile above anatase, and hcp Co above bcc.", "With spin–orbit coupling a gap in r²SCAN+rVV10 is usually too narrow, so it needn't be nearer the real one than the gap without."], "caution": "The crystal's structure or ground state is in some doubt; see the notes after the results.", "structure": {"cell": {"a": 9.464, "c": 6.473}, "sites": [["K", "3f", 0.3198, 0, 0], ["K", "3g", 0.6536, 0, 0.5], ["Te", "2e", 0, 0, 0.284], ["Te", "4h", "1/3", "2/3", 0.2172]], "relaxed_in": "r²SCAN+rVV10", "starting_structure": "a calculated one from the Materials Project"}, "values": {"has_imaginary_modes": false, "highest_frequency_cm-1": 184, "optical_frequencies_at_gamma_cm-1": [31, 31, 36, 36, 40, 40, 41, 42, 53, 53, 57, 57, 88, 93, 93, 99, 99, 100, 101, 110, 110, 112, 116, 116, 125, 125, 128, 128, 135, 136, 171, 172, 178], "frequencies_at_zone_boundary_cm-1": {"M": [27, 27, 28, 28, 28, 30, 36, 40, 40, 41, 42, 44, 49, 49, 68, 87, 87, 88, 103, 104, 105, 106, 106, 107, 109, 110, 113, 127, 129, 131, 139, 144, 144, 171, 172, 178], "A": [33, 33, 40, 40, 44, 44, 51, 51, 55, 56, 57, 65, 65, 70, 70, 86, 86, 87, 87, 104, 105, 111, 114, 114, 115, 121, 124, 125, 125, 125, 125, 131, 131, 178, 178, 184], "L": [34, 35, 36, 37, 41, 42, 49, 50, 53, 55, 59, 60, 62, 65, 65, 89, 93, 94, 95, 98, 99, 114, 114, 114, 118, 119, 124, 125, 125, 125, 127, 130, 130, 178, 178, 184]}, "dispersion_cm-1": {"(ζ, 0, 0)": {"ζ = 0": [0, 0, 0, 31, 31, 37, 37, 40, 40, 41, 42, 53, 53, 57, 57, 88, 93, 93, 99, 99, 100, 101, 110, 112, 112, 116, 117, 125, 127, 128, 135, 136, 150, 171, 172, 178], "ζ = 1/4*": [14, 16, 27, 29, 31, 36, 38, 39, 40, 40, 42, 43, 43, 59, 64, 88, 90, 90, 102, 102, 102, 103, 108, 111, 111, 112, 115, 126, 129, 129, 137, 138, 148, 171, 172, 178], "ζ = 1/2": [27, 27, 28, 28, 28, 30, 36, 40, 40, 41, 42, 44, 49, 49, 68, 87, 87, 88, 103, 104, 105, 106, 106, 107, 109, 110, 113, 127, 129, 131, 139, 144, 144, 171, 172, 178]}, "(ζ, ζ, 0)": {"ζ = 0": [0, 0, 0, 31, 31, 37, 37, 40, 40, 41, 42, 53, 53, 57, 57, 88, 93, 93, 99, 99, 100, 101, 110, 112, 112, 116, 117, 125, 127, 128, 135, 136, 150, 171, 172, 178], "ζ = 1/3*": [25, 26, 26, 28, 28, 28, 39, 39, 41, 41, 41, 42, 58, 58, 58, 87, 87, 87, 103, 105, 105, 105, 105, 106, 109, 109, 110, 130, 130, 131, 141, 142, 142, 172, 172, 178], "ζ = 1/2": [27, 27, 28, 28, 28, 30, 36, 40, 40, 41, 42, 44, 49, 49, 68, 87, 87, 88, 103, 104, 105, 106, 106, 107, 109, 110, 113, 127, 129, 131, 139, 144, 144, 171, 172, 178]}, "(0, 0, ζ)": {"ζ = 0": [0, 0, 0, 31, 31, 37, 37, 40, 40, 41, 42, 53, 53, 57, 57, 93, 93, 99, 99, 100, 101, 103, 110, 110, 112, 116, 116, 125, 125, 128, 128, 135, 136, 171, 172, 178], "ζ = 1/4*": [21, 21, 37, 39, 39, 42, 42, 44, 44, 50, 52, 60, 60, 61, 61, 90, 90, 92, 92, 99, 104, 109, 111, 112, 112, 121, 121, 125, 125, 129, 129, 129, 130, 175, 175, 181], "ζ = 1/2": [33, 33, 40, 40, 44, 44, 51, 51, 55, 56, 57, 65, 65, 70, 70, 86, 86, 87, 87, 104, 105, 111, 114, 114, 115, 121, 124, 125, 125, 125, 125, 131, 131, 178, 178, 184]}}, "density_of_states": {"bin_width_cm-1": 10, "percent_of_modes": [0, 1, 4, 12, 12, 7, 6, 0, 6, 6, 10, 10, 11, 7, 1, 0, 0, 7, 2]}, "mean_frequency_cm-1": 90, "mean_frequency_by_element_cm-1": {"K": 106, "Te": 73}, "debye_temperature_of_the_mean_frequency_K": 172, "widest_gap_cm-1": 21, "branch_groups": [{"branches": 15, "range_cm-1": [0, 70], "kinetic_energy_percent": {"Te": 88, "K": 12}}, {"branches": 18, "range_cm-1": [85, 150], "kinetic_energy_percent": {"K": 90, "Te": 10}}, {"branches": 3, "range_cm-1": [171, 184], "kinetic_energy_percent": {"Te": 97}}], "zero_point_energy_meV_per_atom": 16.7, "vibrational_free_energy_meV_per_atom": {"50 K": 14, "100 K": 5, "200 K": -29, "298 K": -75, "600 K": -260, "1000 K": -566}, "vibrational_entropy_J_per_K_mol_atoms": {"50 K": 11.4, "100 K": 24.2, "200 K": 40.0, "298 K": 49.7, "600 K": 66.9, "1000 K": 79.6}, "isochoric_heat_capacity_J_per_K_mol_atoms": {"50 K": 15.0, "100 K": 21.3, "200 K": 23.9, "298 K": 24.5, "600 K": 24.8, "1000 K": 24.9}, "isochoric_specific_heat_at_298_K_J_per_g_K": 0.294, "mean_on_site_force_constant_N_per_m": {"K": 28, "Te": 60}, "rms_displacement_along_one_axis_at_298_K_Å": {"K": 0.172, "Te": 0.171}, "rms_displacement_along_one_axis_at_0_K_Å": {"K": 0.068, "Te": 0.051}, "rms_displacement_by_axis_at_298_K_Å": {"K": {"c": 0.18, "perpendicular to c": 0.167}, "Te": {"c": 0.137, "perpendicular to c": 0.185}}}, "ground_state": {"method": "r²SCAN+rVV10", "program": "dft", "energy_above_hull_meV_per_atom": 22, "magnetic_order": "none"}, "notes_on_the_results": {"notes": ["The optical frequencies at Γ are without the shift of the longitudinal modes, which takes none above the highest.", "The zone's boundary is listed only where a wave doubles the cell. The softest mode there has 86% of its kinetic energy on Te and 14% on K.", "The remaining notes are on the crystal's structure and ground state.", "The crystal lies 22 meV per atom above another structure of this formula, one built by analogy with a form of RbTe, in space group Pbam.", "In r²SCAN+rVV10, a gap as narrow as this crystal's is often half the real one, or less."]}, "run_times": {"this_property": ["r²SCAN+rVV10 single point, 34 runs: from 31 s (12 atoms, 288 k-points) to 3.1 min (24 atoms, 144 k-points) on 16 vCPUs, summing to 58 min.", "r²SCAN DFPT permittivity and Born charges with their ground state (12 atoms, 80 k-points, 324-point k-mesh for the density and further k-points of its own for the field's response): 4.2 min on 16 vCPUs (Intel Xeon).", "phonopy, phonon spectrum and thermal properties from given force constants (12 atoms): 2 s on 4 vCPUs (AMD EPYC).", "phonopy, phonon density of states from given force constants (12 atoms): 2 s on 4 vCPUs (AMD EPYC).", "phonopy, phonon dispersion from given force constants (12 atoms): 2 s on 4 vCPUs (AMD EPYC).", "Together these used 16 vCPU-hours."]}}